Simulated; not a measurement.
{"formula": "Re2O7", "space_group": "P2_12_12_1", "property": "relaxed structure and ground state", "method": {"name": "revPBE+D3", "program": "dft", "in_general": "The crystal is relaxed with density functional theory in a plane-wave PAW code, using revPBE+D3, with spin. That is revPBE, a GGA functional, with the D3(BJ) correction for dispersion forces. DFT starts from a learned potential's guess (PET-MAD or PET-OMat) where that lies near the starting structure, and from the starting structure too where the guess goes far. A few collinear magnetic orders are tried wherever a moment survives, and the relaxation keeps the starting symmetry unless such an order lowers it. All this is at 0 K, for perfectly ordered crystals, without zero-point energy, spin–orbit coupling or a Hubbard U."}, "caution": "Some of these results are doubtful; see the notes after them.", "values": {"volume_Å3_per_atom": 14.98, "density_g_per_cm3": 5.97, "formation_energy_eV_per_atom": -1.459, "band_gap_eV": 2.9, "least_direct_gap_eV": 2.9, "magnetic_order": "none"}, "structure": {"cell": {"a": 5.53, "b": 12.706, "c": 15.35}, "sites": [["Re", "4a", 0.0612, 0.2313, 0.1379], ["Re", "4a", 0.066, 0.475, 0.8684], ["Re", "4a", 0.1786, 0.0268, 0.8577], ["Re", "4a", 0.1994, 0.779, 0.1361], ["O", "4a", -0.0017, 0.2564, 0.2745], ["O", "4a", 0.009, 0.504, 0.7348], ["O", "4a", 0.0124, 0.2117, 0.0296], ["O", "4a", 0.0096, 0.4439, 0.9747], ["O", "4a", 0.0717, 0.7345, 0.0418], ["O", "4a", 0.0359, 0.9882, 0.951], ["O", "4a", 0.0396, 0.2891, 0.6546], ["O", "4a", 0.0627, 0.0448, 0.3456], ["O", "4a", 0.2225, 0.0846, 0.6284], ["O", "4a", 0.2356, 0.8379, 0.3611], ["O", "4a", 0.2368, 0.4221, 0.3766], ["O", "4a", 0.2405, 0.6294, 0.3363], ["O", "4a", 0.2424, 0.8741, 0.6638], ["O", "4a", 0.2529, 0.3369, 0.1388]], "relaxed_in": "revPBE+D3", "starting_structure": "a measured one from the Crystallography Open Database", "before_relaxation": {"space_group": "P2_12_12_1", "cell": {"a": 5.448, "b": 12.508, "c": 15.196}, "sites": [["Re", "4a", 0.0629, 0.2326, 0.1363], ["Re", "4a", 0.0656, 0.4749, 0.8697], ["Re", "4a", 0.1745, 0.0262, 0.8573], ["Re", "4a", 0.192, 0.7803, 0.1365], ["O", "4a", 0.011, 0.2522, 0.2725], ["O", "4a", 0.013, 0.5006, 0.7349], ["O", "4a", 0.017, 0.2157, 0.0273], ["O", "4a", 0.019, 0.4482, 0.9747], ["O", "4a", 0.033, 0.7372, 0.0437], ["O", "4a", 0.037, 0.9853, 0.9504], ["O", "4a", 0.042, 0.2904, 0.65], ["O", "4a", 0.079, 0.052, 0.3421], ["O", "4a", 0.217, 0.0837, 0.6313], ["O", "4a", 0.231, 0.8386, 0.3622], ["O", "4a", 0.234, 0.4191, 0.3822], ["O", "4a", 0.238, 0.6261, 0.3375], ["O", "4a", 0.245, 0.8753, 0.6628], ["O", "4a", 0.25, 0.3394, 0.1359]]}}, "measured": ["Measured at an unlisted temperature: a = 5.448 Å, b = 12.508 Å and c = 15.196 Å (Krebs et al., Inorganic Chemistry 8, 436, 1969; COD 4343785). The relaxed volume is 4.2% larger. In the measured cell, the relaxed fractional coordinates put every atom within 0.22 Å of its measured place."], "notes_on_the_results": {"notes": ["Relaxed Re₂O₇: space group P2_12_12_1, 72 atoms in the primitive cell, 14.98 Å³ per atom, 5.97 g/cm³", "Neighbours: Re1 and Re2 have 6 O (3 at 1.70 to 1.77 and 3 at 2.11 to 2.19 Å) [ReO₆ octahedron, uneven bonds, angles 76 to 103°]. Re3 and Re4 have 4 O at 1.71 to 1.79 Å [ReO₄ tetrahedron]. O1, O2, O9, O10, O12 and O13 have 2 Re (1 at 1.77 to 1.79 and 1 at 2.11 to 2.19 Å) (145 to 153° apart). O3, O4, O5, O6, O7, O8, O11 and O14 have 1 Re at 1.70 to 1.71 Å. The shortest Re–Re distance is 3.73 Å.", "The strongest bonds, judged by their lengths, form layers, and the shortest contact between those is O–O at 2.98 Å.", "Formation energy: −1.459 eV per atom, from hcp Re (space group P6_3/mmc) and O₂ molecules.", "D3's coefficients for Re aren't steady in this crystal. As its lengths go from 85% to 102%, their change moves D3's energy by 67 meV per atom, by the program s-dftd3. In our tests of HSE06+D3, crystals in which it moved by over 8 meV per atom typically came out 2% larger in volume than in r²SCAN+rVV10, and others 3% smaller. So this cell and its energy may be false.", "Magnetism: no moments survive from a start with parallel spins.", "Band gap (revPBE+D3): 2.90 eV, direct, at Γ."], "on_the_method": {"caveats": ["D3's coefficients for Re aren't steady in this crystal. As its lengths go from 85% to 102%, their change moves D3's energy by 67 meV per atom, by the program s-dftd3. In our tests of HSE06+D3, crystals in which it moved by over 8 meV per atom typically came out 2% larger in volume than in r²SCAN+rVV10, and others 3% smaller. So this cell and its energy may be false.", "D3's coefficients change steeply with this crystal's size, which may have given it a false cell, energy, modulus or magnetic order."]}}, "run_times": {"this_calculation": ["The learned potential PET-MAD, first guess at the structure, which DFT may not use (72 atoms): 17 s on 4 vCPUs (Intel Xeon).", "revPBE+D3 single point (72 atoms, 12 k-points, spin-polarised): 44 s on 16 vCPUs (Intel Xeon).", "revPBE+D3 relaxation, 2 runs (72 atoms): 56 s (40 k-points, 3 steps) and 68 s (12 k-points, 11 steps) on 16 vCPUs (AMD EPYC).", "revPBE+D3 single point with band energies, 2 runs (72 atoms, 8 k-points): 18 s (bands at 4 k-points) and 46 s (bands at 39 k-points) on 16 vCPUs (AMD EPYC).", "s-dftd3, D3 dispersion energies at several volumes (72 atoms): 1 s on 4 vCPUs (Intel Xeon).", "Together these used 63 vCPU-minutes."]}}